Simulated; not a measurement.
{"formula": "C2H7CuNO6P2", "space_group": "P2_1/c", "property": "Bader charges", "method": {"name": "r²SCAN+rVV10, with Bader's analysis of the density", "program": "our DFT code", "known_error": "In our tests on over 100 crystals, our DFT code's and VASP's mean charges of an element differed by 0.01 e in the median, and by about 0.3 e at most, in perchlorates, where our DFT code's match a calculation with all the electrons."}, "notes": ["Sites are numbered by element in the order of the structure's list, and are given only where an element's atoms differ by 0.05 e or more.", "A Bader charge is not an oxidation state: in a salt it's usually smaller, and in an alloy it also counts how the atoms share the space.", "Our own script averages the atoms' charges, and gives any maximum of the density on a bond between two like atoms of a non-metal or metalloid to those atoms.", "The remaining notes are on the crystal's structure and ground state.", "r²SCAN binds monovalent Cu in oxides too weakly against divalent Cu and the metal, by about 0.1 eV for each Cu atom in our test against measurement. So it makes Cu₂O unstable against CuO and Cu, though the real one is stable.", "Without a U, the gap in r²SCAN+rVV10 of a compound with moments on an open d shell can be several times too narrow.", "r²SCAN+rVV10 can choose the wrong magnetic order, or give one to a crystal that really has none."], "caution": "The crystal's structure or ground state is in some doubt; see the notes after the results.", "structure": {"cell": {"a": 8.714, "b": 7.346, "c": 13.177, "beta": 123.93}, "sites": [["N", "4e", 0.2405, 0.1785, 0.4757], ["H", "4e", -0.0013, 0.7836, 0.3289], ["H", "4e", 0.0471, 0.7539, 0.6267], ["H", "4e", 0.0977, 0.1316, 0.0119], ["H", "4e", 0.1715, 0.5498, 0.043], ["H", "4e", 0.2077, 0.0942, 0.4043], ["H", "4e", 0.2493, 0.1466, 0.6374], ["H", "4e", 0.4585, 0.6095, 0.6715], ["Cu", "4e", 0.4745, 0.1956, 0.0252], ["C", "4e", 0.0879, 0.189, 0.9323], ["C", "4e", 0.2698, 0.0633, 0.5774], ["P", "4e", 0.116, 0.4982, 0.3546], ["P", "4e", 0.4914, 0.0198, 0.3325], ["O", "4e", 0.0221, 0.6602, 0.3748], ["O", "4e", 0.035, 0.0383, 0.7215], ["O", "4e", 0.328, 0.5222, 0.4309], ["O", "4e", 0.3829, 0.6133, 0.8586], ["O", "4e", 0.4287, 0.0107, 0.1949], ["O", "4e", 0.4759, 0.2157, 0.3598]], "relaxed_in": "r²SCAN+rVV10", "starting_structure": "a measured one from the Crystallography Open Database"}, "values": {"mean_charges_e": {"N": -1.08, "H": 0.31, "Cu": 1.24, "C": -0.35, "P": 3.66, "O": -1.49}, "charges_of_unlike_sites_e": {"H1": 0.68, "H2": 0.09, "H3": 0.12, "H4": 0.07, "H5": 0.46, "H6": 0.1, "H7": 0.67, "O1": -1.5, "O2": -1.53, "O3": -1.46, "O4": -1.48, "O5": -1.47, "O6": -1.53}, "mean_basin_volumes_Å3": {"N": 9.8, "H": 4.0, "Cu": 9.9, "C": 10.0, "P": 3.5, "O": 16.6}}, "ground_state": {"method": "r²SCAN+rVV10", "program": "our DFT code", "energy_above_hull_meV_per_atom": 134, "magnetic_order": "antiferromagnetic", "kind_of_order_is_decided_in_this_method": false}, "notes_on_the_results": {"notes": ["The remaining notes are on the crystal's structure and ground state.", "The magnetic order is undecided, since the lowest states are too close to rank with confidence.", "The gap depends on the order: in r²SCAN+rVV10 and on the same k-points, another state, with a net moment of 0.5 μB per formula unit, has a gap that is 0.08 eV narrower."]}, "run_times": {"this_property": ["Our DFT code, r²SCAN+rVV10 single point with Bader charges (76 atoms, 60 k-points, spin-polarised): 3.5 min on 16 vCPUs (AMD EPYC)."]}}